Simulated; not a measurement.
{"formula": "NiPSe4", "space_group": "C2/m", "property": "Bader charges", "method": {"name": "r²SCAN+rVV10, with Bader's analysis of the density", "program": "our DFT code", "known_error": "In our tests on over 100 crystals, our DFT code's and VASP's mean charges of an element differed by 0.01 e in the median, and by about 0.3 e at most, in perchlorates, where our DFT code's match a calculation with all the electrons."}, "notes": ["A Bader charge is not an oxidation state: in a salt it's usually smaller, and in an alloy it also counts how the atoms share the space.", "Our own script averages the atoms' charges, and gives any maximum of the density on a bond between two like atoms of a non-metal or metalloid to those atoms.", "Electrons between the atoms, as in an electride, count as an atom's unless the density has a maximum there."], "values": {"mean_charges_e": {"Ni": 0.51, "P": 0.5, "Se": -0.25}, "mean_basin_volumes_Å3": {"Ni": 10.2, "P": 12.8, "Se": 24.6}}, "structure": {"cell": {"a": 13.187, "b": 3.439, "c": 5.896, "beta": 114.95}, "sites": [["Ni", "2a", 0, 0, 0], ["P", "2d", 0, 0.5, 0.5], ["Se", "4i", 0.1187, 0, 0.7858], ["Se", "4i", 0.3858, 0, 0.7306]], "relaxed_in": "r²SCAN+rVV10", "starting_structure": "a calculated one from the Alexandria database"}, "ground_state": {"method": "r²SCAN+rVV10", "program": "our DFT code", "energy_above_hull_meV_per_atom": 66, "magnetic_order": "none"}, "run_times": {"this_property": ["Our DFT code, r²SCAN+rVV10 single point with Bader charges (6 atoms, 784 k-points): 12 s on 16 vCPUs (AMD EPYC)."]}}